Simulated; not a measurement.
{"formula": "CrMnB", "space_group": "Fddd", "property": "magnetic ground state among collinear orders", "method": {"name": "r²SCAN", "program": "dft", "known_error": "On metals of V to Ni other than oxides and halides in our tests, it told rightly whether a magnet has a net moment or is an antiferromagnet in 82 of 96, made strong magnets' net moments 14% too large on average, and gave moments to 13 of 22 that have no magnetic order. Its competing phases and elements may have used any of our builds. Put on one zero, their energies agreed within 0.13 meV per atom in nine of ten, but about one magnetic run in fifty ended in another state."}, "notes": ["The moments are spins alone, and a site's is that within a sphere whose radius is about 0.4 of its atom's shortest bond.", "r²SCAN puts the magnetic metals Cr, Fe and Co too low in energy beside many of their compounds, so one that has been made can seem unstable, most of all where that element is among its competing phases.", "Plain r²SCAN's moments in the antiferromagnetic metals that we tested were about right where the measured ones are large, but 1 to 2 μB too high where those are about 2 μB or less. Plain r²SCAN also gives moments, small or large, to many metals that have no magnetic order."], "caution": "Some of these results are doubtful; see the notes after them.", "values": {"magnetic_order": "antiferromagnetic", "kind_of_order_is_decided_in_this_method": true, "net_moment_μB_per_formula_unit": 0.0, "site_moments_μB": {"Mn": [2.29, -2.29]}, "list_of_orders": [{"order": "the ground state's order (spins opposed in all of the Mn–Mn pairs at 2.43 Å and all at 3.82 Å)", "energy_meV_per_magnetic_atom": -192}, {"order": "spins opposed in all of the Mn–Mn pairs at 2.43 Å and none at 3.82 Å", "energy_meV_per_magnetic_atom": -137}, {"order": "parallel spins (1.4 μB on Mn)", "energy_meV_per_magnetic_atom": 0}, {"order": "spins opposed in none of the Mn–Mn pairs at 2.43 Å and all at 3.82 Å (1.3 μB on Mn)", "energy_meV_per_magnetic_atom": 2.4}]}, "structure": {"origin_choice": 2, "cell": {"a": 4.222, "b": 7.341, "c": 14.458}, "sites": [["Cr", "16g", 0.125, 0.125, 0.0434], ["Mn", "16f", 0.125, 0.457, 0.125], ["B", "16g", 0.125, 0.125, 0.5006]], "relaxed_in": "r²SCAN", "starting_structure": "a calculated one from the Open Quantum Materials Database"}, "ground_state": {"method": "r²SCAN", "program": "dft", "energy_above_hull_meV_per_atom": 59}, "notes_on_the_results": {"notes": ["By their coarse meshes of k-points, the list's energies can be several meV off.", "Spins are opposed in all of the Mn–Mn pairs at 2.43 Å and in all at 2.47 Å. The spins form alternating (011) layers, 1.1 to 2.2 Å apart.", "This is the lowest state found from 59 collinear starts. The list's distances and energies, per Mn, are from rougher runs with fewer k-points, on one structure close to the final one. With the two compared states relaxed and with the full k-points, this state lies 154 meV per Mn below parallel spins."]}}